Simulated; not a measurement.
{"title": "In dissolved in Ti₂N", "series": ["Guests in Ti₂N, between the sites", "Guests in Ti₂N, on the N site", "Guests in Ti₂N, on the Ti site", "In in conducting nitrides, between the sites", "In in conducting nitrides, on a metal's site", "In in conducting nitrides, on a non-metal's site"], "method": "Plane-wave PAW DFT in our DFT code, in a neutral periodic cell of the ideal crystal, of fixed size, at 0 K, with no zero-point energy or spin–orbit coupling. The learned potential PET-MAD-S 1.6 proposed starting structures, and gives none of the values. r²SCAN relaxed them with quicker settings: a 2×2×2 k-mesh, a smearing of 0.2 eV, coarser grids, larger cores for a host's late metals, and plane waves that fade out around 390 eV. r²SCAN's energies are single points at those structures, on a 6×6×6 mesh (interpolated from a coarser one) with that cutoff at 510 eV and a search for lower electronic and magnetic states, and are extrapolated from a smearing of 0.1 eV to none. PBEsol, RPBE and optB86b-vdW gave single points on the coarse mesh, with spin only where r²SCAN has moments and with those structures stretched to each one's own lattice, and take r²SCAN's correction for the mesh.", "definitions": "A solution energy is that of putting one guest atom in the crystal, and is positive where that costs energy. The guest comes from body-centred tetragonal In. A removed host atom goes to a reservoir at either of two limits. Each is where the host meets that pure element (hexagonal close-packed Ti; N₂ gas) or, if that comes first, where the other element's vacancies cost nothing. Each method has its own limits, which are named as in r²SCAN. These are outer bounds, which ignore antisites, the host's other compounds and any that the guest would form. A relaxation volume is by how much the defect would swell the crystal at a fixed shape (which the bulk modulus also assumes), from the cell's pressure. The strain energy is roughly what that swelling would take off the solution energy, and hasn't been taken off. A route's highest saddle includes the making of any vacancy, and so is its activation energy in equilibrium, along its easiest direction. Routes and sites that aren't listed aren't compared, and may be lower.", "known_errors": "These solution energies haven't been checked against measurements. Interstitials' barriers in compounds haven't been checked against measurements. In compounds, activation energies were on average 51% off the measured ones, and 9 of 10 were too high. That misses our mark for the values. In tests, a final mesh 1.6 times as dense moved 9 solution energies by 0.03 eV on average (0.9% of their size, and 0.06 eV at most). Cells of twice the size moved 15 solution energies by 0.05 eV on average (1.4% of their size, and 0.19 eV at most). VASP in our DFT code's place moved 9 solution energies by 0.01 eV on average (0.3% of their size, and 0.03 eV at most).", "doubts": ["Some of these results are doubtful; see the notes after them."], "host": {"name": "Ti₂N", "structure": "anti-rutile", "space_group": "P4_2/mnm (136)", "r²SCAN lattice constants, Å": [4.935, 4.935, 3.023], "r²SCAN bulk modulus, GPa": 217, "supercell": "96 sites, at least 11.57 Å from their images", "formation energy, eV per atom": {"r²SCAN": -1.47, "PBEsol": -1.47, "RPBE": -1.18, "optB86b-vdW": -1.45}, "r²SCAN chemical potentials, in eV from the pure elements'": {"Ti-rich": {"Ti": 0.0, "N": -4.4}, "N-rich": {"Ti": -2.2, "N": 0.0}}}, "sites": {"on the Ti site": {"solution energy, eV": {"against pure Ti": {"r²SCAN": 3.93, "PBEsol": 3.93, "RPBE": 3.86, "optB86b-vdW": 3.93}, "Ti-rich": {"r²SCAN": 3.93, "PBEsol": 3.93, "RPBE": 3.86, "optB86b-vdW": 3.93}, "N-rich": {"r²SCAN": 1.72, "PBEsol": 1.72, "RPBE": 2.09, "optB86b-vdW": 1.76}}, "agreement": "r²SCAN, PBEsol, RPBE and optB86b-vdW put its value against pure Ti from 3.86 to 3.93 eV, a spread of 2% of r²SCAN's value.", "in r²SCAN": {"guest's nearest atoms' distances, Å": {"N": [2.23, 2.32, 2.32]}, "guest's moment, μB": 0.0, "relaxation volume, Å³": 6.4, "those distances in the perfect crystal, Å": {"N": [2.07, 2.07, 2.07]}, "guest's distance from the site, Å": 0.09, "largest move of a host atom, Å": 0.25, "strain energy of the fixed cell, eV": 0.02, "atoms around the guest (x y z from it, Å)": "N -1.58 -1.58 0.00; N 1.19 1.19 1.60; N 1.19 1.19 -1.60; Ti -2.44 -0.44 1.51; Ti -2.44 -0.44 -1.51; Ti -0.44 -2.45 1.51; Ti -0.44 -2.45 -1.51; Ti 2.10 2.10 0.00; Ti -0.36 2.55 1.52; Ti -0.36 2.55 -1.52; Ti 2.55 -0.36 1.52; Ti 2.55 -0.36 -1.52; Ti 0.07 0.07 3.03; Ti 0.07 0.07 -3.03"}}, "on the N site": {"solution energy, eV": {"against pure N": {"r²SCAN": 10.24, "PBEsol": 10.35, "RPBE": 9.39, "optB86b-vdW": 10.24}, "Ti-rich": {"r²SCAN": 5.83, "PBEsol": 5.93, "RPBE": 5.84, "optB86b-vdW": 5.89}, "N-rich": {"r²SCAN": 10.24, "PBEsol": 10.35, "RPBE": 9.39, "optB86b-vdW": 10.24}}, "agreement": "r²SCAN, PBEsol, RPBE and optB86b-vdW put its value against pure N from 9.39 to 10.35 eV, a spread of 9% of r²SCAN's value.", "in r²SCAN": {"guest's nearest atoms' distances, Å": {"Ti": [2.4, 2.4, 2.44, 2.44, 2.44, 2.44]}, "guest's moment, μB": 0.0, "relaxation volume, Å³": 28.3, "those distances in the perfect crystal, Å": {"Ti": [2.07, 2.07, 2.07, 2.07, 2.07, 2.07]}, "guest's distance from the site, Å": 0.01, "largest move of a host atom, Å": 0.39, "strain energy of the fixed cell, eV": 0.46, "atoms around the guest (x y z from it, Å)": "Ti -1.69 -1.70 0.00; Ti 1.70 1.69 0.00; Ti -1.11 1.11 1.87; Ti -1.11 1.11 -1.87; Ti 1.12 -1.12 -1.86; Ti 1.12 -1.12 1.86; N 0.01 -0.01 3.16; N 0.01 -0.01 -3.16"}}, "added, as an interstitial": {"solution energy, eV": {"r²SCAN": 6.77, "PBEsol": 6.49, "RPBE": 6.66, "optB86b-vdW": 6.37}, "agreement": "r²SCAN, PBEsol, RPBE and optB86b-vdW put it from 6.37 to 6.77 eV, a spread of 6% of r²SCAN's value.", "in r²SCAN": {"form": "The guest lies off the sites, 1.93 Å from the nearest.", "guest's nearest atoms' distances, Å": {"Ti": [2.41, 2.42, 2.42, 2.42, 2.84, 2.84, 2.84, 2.84], "N": [2.68, 2.68, 2.68, 2.68]}, "guest's moment, μB": 0.0, "relaxation volume, Å³": 18.6, "atoms around the guest (x y z from it, Å)": "Ti -1.31 -1.84 -0.84; Ti 1.31 1.84 -0.84; Ti 1.84 -1.31 0.85; Ti -1.84 1.31 0.85; N 2.58 -0.02 -0.74; N -0.02 -2.57 0.75; N -2.58 0.02 -0.74; N 0.02 2.58 0.75; Ti 1.45 -0.99 -2.23; Ti -1.45 0.99 -2.23; Ti -0.99 -1.45 2.23; Ti 0.99 1.45 2.23; N -0.02 -2.51 -2.28; N 0.02 2.52 -2.28; N 2.51 -0.02 2.28; N -2.52 0.02 2.28", "strain energy of the fixed cell, eV": 0.2}}}, "compared": {"Ti-rich": {"lowest of these sites": {"r²SCAN": "Ti site", "PBEsol": "Ti site", "RPBE": "Ti site", "optB86b-vdW": "Ti site"}, "each route's highest saddle over the guest on its lowest site, eV": {"as an interstitial": {"r²SCAN": 3.13, "PBEsol": 2.86, "RPBE": 3.07, "optB86b-vdW": 2.72}, "by Ti vacancies": {"r²SCAN": 5.19, "PBEsol": 5.44, "RPBE": 4.7, "optB86b-vdW": 5.1}}, "lowest of these routes": {"r²SCAN": "as an interstitial", "PBEsol": "as an interstitial", "RPBE": "as an interstitial", "optB86b-vdW": "as an interstitial"}}, "N-rich": {"lowest of these sites": {"r²SCAN": "Ti site", "PBEsol": "Ti site", "RPBE": "Ti site", "optB86b-vdW": "Ti site"}, "each route's highest saddle over the guest on its lowest site, eV": {"as an interstitial": {"r²SCAN": 5.33, "PBEsol": 5.07, "RPBE": 4.85, "optB86b-vdW": 4.89}, "by Ti vacancies": {"r²SCAN": 2.99, "PBEsol": 3.23, "RPBE": 2.93, "optB86b-vdW": 2.93}}, "lowest of these routes": {"r²SCAN": "by Ti vacancies", "PBEsol": "by Ti vacancies", "RPBE": "by Ti vacancies", "optB86b-vdW": "by Ti vacancies"}}}, "notes_on_the_results": {"doubts": ["With the quicker settings r²SCAN also found a structure 0.12 eV under the lowest interstitial, in which the defect has come apart or disordered the host. It isn't counted.", "The route as an interstitial has doubts, which its own record lists.", "The route by Ti vacancies has doubts, which its own record lists."]}, "run_times": ["r²SCAN relaxation of the perfect supercell, in our DFT code (96 atoms): 59 s on 16 vCPUs (AMD EPYC).", "r²SCAN single points at the full cutoff, on the fine mesh with a search for lower electronic states, and on the coarse mesh, in our DFT code (96 atoms): 1,086 s on 16 vCPUs (Intel Xeon).", "single points in PBEsol, RPBE, optB86b-vdW, in our DFT code (96 atoms): 85 s on 8 vCPUs (AMD EPYC).", "relaxations of a reference crystal or molecule in each functional, in our DFT code, 8 runs (2 to 6 atoms): 7 to 43 s each on 8 vCPUs (AMD EPYC).", "a search for single sites' forms with the learned potential PET-MAD-S 1.6, which only proposes structures, 2 runs (96 atoms): 76 to 116 s each on 4 vCPUs (Intel Xeon).", "r²SCAN relaxations of one site, in our DFT code, 2 runs (96 atoms): 64 to 65 s each on 8 vCPUs (AMD EPYC).", "r²SCAN single points at the full cutoff, on the fine mesh with a search for lower electronic states, and on the coarse mesh, in our DFT code, 5 runs (96 to 97 atoms): 30 to 44 s each on one H100.", "single points in PBEsol, RPBE, optB86b-vdW, in our DFT code, 3 runs (96 to 97 atoms): 13 to 20 s each on one H100.", "a search for forms and paths with the learned potential PET-MAD-S 1.6, which only proposes structures (97 atoms): 1,137 s on 8 vCPUs (Intel Xeon).", "a stretch of the search for the lowest path, which is many r²SCAN relaxations and elastic bands, in our DFT code (97 atoms): 181 s on one H100."]}